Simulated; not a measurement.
{"formula": "TlReOBr4", "space_group": "C2/m", "property": "relaxed structure and formation energy", "method": {"name": "r²SCAN+rVV10", "program": "our DFT code", "known_error": "On layered crystals in our tests, it missed measured formation enthalpies by 0.08 eV per atom and volumes by 1.9% on average. Its competing phases and elements may have used any of our builds. Put on one zero, their energies agreed within 0.13 meV per atom in nine of ten, but about one magnetic run in fifty ended in another state."}, "notes": ["The values with spin–orbit coupling rest on a further run, with no atom moved and the spins started along c. All the others leave it out. In our tests on six compounds, our DFT code and VASP differed by 0.01 eV per atom on average in the coupling's effect on the formation energy.", "The hull is built from a list of measured and predicted phases of these elements, in the same method. Most of those were relaxed by a learned potential and then loosely by DFT, which in a few left the potential's cell as it was.", "In our tests the cohesive energies of 22 transition metals missed by 0.4 eV per atom on average, and a compound carries its elements' errors in proportion.", "Without spin–orbit coupling, which lowers free atoms of Tl, Pb, Bi and Po, the cohesive energy is too high.", "The states at the Fermi level are averaged over about 0.1 eV.", "A label such as Br1 counts that element's sites, in the structure's order.", "Our list of phases has no other structure of this formula, so none was compared.", "A non-collinear magnetic order, of which none was calculated, may be lower.", "Without a U, r²SCAN+rVV10 can turn an insulating oxide or halide with moments into a metal.", "The magnetic orders were compared without spin–orbit coupling, which is strong on Re, and can change which is lowest.", "r²SCAN+rVV10 can give a metal moments that are too large, or that the real one lacks, and can choose the wrong order."], "values": {"formation_energy_eV_per_atom": -0.855, "energy_above_hull_meV_per_atom": 11, "cohesive_energy_eV_per_atom": 3.59, "band_gap_eV": 0.0, "states_at_fermi_level_per_eV_per_atom": 0.07, "unenhanced_sommerfeld_coefficient_mJ_per_K2_per_mol_of_atoms": 0.17, "density_g_per_cm3": 6.69, "volume_Å3_per_atom": 25.75, "magnetic_order": "antiferromagnetic", "kind_of_order_is_decided_in_this_method": true, "net_moment_μB_per_formula_unit": 0.0, "formation_energy_with_spin_orbit_eV_per_atom": -0.825, "band_gap_with_spin_orbit_eV": 0.0, "states_at_fermi_level_with_spin_orbit_per_eV_per_atom": 0.09, "dimensions_of_bonding": 2, "is_polar": false, "nearest_neighbours_Å": {"Re–O": 1.88, "Re–Br": 2.5, "Tl–Br": 3.29}, "neighbours": {"Tl": "8 Br (4 at 3.29 and 4 at 3.37 Å) and 2 Tl at 3.75 Å [TlBr₈ cube]", "Re": "2 O at 1.88 Å (180° apart) and 4 Br (2 at 2.50 and 2 at 2.52 Å) [ReO₂Br₄ octahedron]", "O": "2 Re at 1.88 Å (180° apart)", "Br1": "1 Re at 2.52 Å and 2 Tl at 3.37 Å", "Br2": "1 Re at 2.50 Å and 2 Tl at 3.29 Å"}, "shortest_distances_of_other_pairs_Å": {"Re–Re": 3.75}, "lowest_mixture_of_other_formulas": [{"formula": "Tl2ReBr6", "space_group": "Fm-3m", "share_of_atoms": 0.643, "formation_energy_eV_per_atom": -0.724, "structure_is_from": "our own calculations"}, {"formula": "ReO2Br2", "space_group": "I4/mmm", "share_of_atoms": 0.357, "formation_energy_eV_per_atom": -1.123, "structure_is_from": "OQMD"}], "energy_above_that_mixture_meV_per_atom": 11}, "structure": {"cell": {"a": 13.034, "b": 3.751, "c": 7.758, "beta": 108.13}, "sites": [["Tl", "2a", 0, 0, 0], ["Re", "2d", 0, 0.5, 0.5], ["O", "2c", 0, 0, 0.5], ["Br", "4i", 0.3533, 0, 0.1988], ["Br", "4i", 0.3602, 0, 0.659]], "relaxed_in": "r²SCAN+rVV10", "before_relaxation": {"source": "a calculated one, made by putting other elements into a structure from the Materials Project or the Crystallography Open Database and relaxing it with the learned potential PET-OMat", "space_group": "C2/m", "cell": {"a": 14.179, "b": 3.789, "c": 8.021, "beta": 106.67}, "sites": [["Tl", "2a", 0, 0, 0], ["Re", "2d", 0, 0.5, 0.5], ["O", "2c", 0, 0, 0.5], ["Br", "4i", 0.3679, 0, 0.2111], ["Br", "4i", 0.37, 0, 0.658]]}}, "notes_on_the_results": {"notes": ["DFT reaches this structure both by itself and after a learned potential has taken the relaxation's first steps. No distortion of lower symmetry was looked for, except any that an order of spins or orbitals brings, so the crystal may be unstable against one.", "Through its 8 Br, Tl shares faces with 2 Tl, and edges with 4 Re. Through its 2 O and 4 Br, Re shares edges with 4 Tl, and corners with 2 Re (Re–O–Re 180°).", "The strongest bonds, judged by their lengths, form layers, and the shortest contact between those is Br–Br at 3.67 Å.", "The formation energy is relative to hcp Tl, hcp Re, O₂ molecules and solid Br₂.", "Its electrons could fill whole bands, but these overlap the next by at least 1.22 eV."]}, "run_times": {"relaxation_and_ground_state": ["Our DFT code, r²SCAN+rVV10 single point, 12 runs (7 atoms): from 12 s (108 k-points, light settings) to 41 s (120 k-points, spin-polarised, light settings) on 4 vCPUs (Intel Xeon), summing to 5.1 min.", "Our DFT code, r²SCAN+rVV10 single point, 14 runs (spin-polarised, light settings): from 5 s (14 atoms, 60 k-points) to 67 s (28 atoms, 48 k-points) on 16 vCPUs, summing to 4.0 min.", "Our DFT code, r²SCAN+rVV10 relaxation, 7 runs (spin-polarised): from 8 s (7 atoms, 80 k-points, 6 steps) to 88 s (28 atoms, 60 k-points, 2 steps) on 16 vCPUs (Intel Xeon), summing to 5.5 min.", "Our DFT code, r²SCAN+rVV10 relaxation, 2 runs (28 atoms, spin-polarised): 4.5 min (60 k-points, 2 steps) and 9.1 min (30 k-points, 8 steps) on 32 vCPUs (Intel Xeon).", "Our DFT code, r²SCAN+rVV10 single point (28 atoms, 60 k-points, spin-polarised): 2.4 min on 32 vCPUs (Intel Xeon).", "Our DFT code, r²SCAN+rVV10 single point with band energies (14 atoms, 300 k-points, bands at 183 k-points, spin-polarised): 59 s on 16 vCPUs (Intel Xeon).", "Our DFT code, r²SCAN+rVV10 single point with density of states (14 atoms, 54 k-points, 432-point k-mesh for the density of states, spin-polarised): 27 s on 16 vCPUs (Intel Xeon).", "Our DFT code, r²SCAN+rVV10+SOC single point with density of states (14 atoms, 54 k-points, 432-point k-mesh for the density of states): 78 s on 16 vCPUs (Intel Xeon).", "Together these used 12 vCPU-hours."]}}